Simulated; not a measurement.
{"formula": "Cu2ZnSiTeSe3", "space_group": "Cm", "property": "relaxed structure and formation energy", "method": {"name": "r²SCAN", "program": "dft", "known_error": "On compounds other than oxides and halides in our tests, it missed measured formation enthalpies by 0.06 eV per atom and volumes by 1.6% on average. Its competing phases and elements may have used any of our builds. Put on one zero, their energies agreed within 0.13 meV per atom in nine of ten, but about one magnetic run in fifty ended in another state."}, "notes": ["A learned potential took the relaxation's first steps, and DFT finished it. No distortion of lower symmetry was looked for, except any that an order of spins or orbitals brings, so the crystal may be unstable against one.", "The values with spin–orbit coupling rest on a further run, with no atom moved. All the others leave it out.", "The hull is built from a list of measured and predicted phases of these elements, in the same method. Most of those were relaxed by a learned potential and then loosely by DFT, which in a few left the potential's cell as it was.", "In our tests the cohesive energies of 22 transition metals missed by 0.4 eV per atom on average, and a compound carries its elements' errors in proportion.", "A label such as Se1 counts that element's sites, in the structure's order.", "The formation energy is relative to fcc Cu, hcp Zn, diamond Si, trigonal Te and trigonal Se.", "Our list of phases has no other structure of this formula, so none was compared.", "r²SCAN puts Cu's and Ag's filled d levels too high, so such a compound's gap is typically 0.6 to 1.1 eV too narrow, and can close."], "caution": "Some of these results are doubtful; see the notes after them.", "values": {"formation_energy_eV_per_atom": -0.408, "energy_above_hull_meV_per_atom": 30, "cohesive_energy_eV_per_atom": 3.38, "band_gap_eV": 0.67, "gap_is_direct": true, "least_direct_gap_eV": 0.67, "density_g_per_cm3": 5.42, "volume_Å3_per_atom": 22.42, "magnetic_order": "none", "formation_energy_with_spin_orbit_eV_per_atom": -0.404, "band_gap_with_spin_orbit_eV": 0.63, "least_direct_gap_with_spin_orbit_eV": 0.63, "dimensions_of_bonding": 3, "is_polar": true, "nearest_neighbours_Å": {"Si–Se": 2.31, "Cu–Se": 2.4, "Zn–Se": 2.48, "Si–Te": 2.52}, "neighbours": {"Cu": "3 Se (1 at 2.40 and 2 at 2.41 Å) and 1 Te at 2.54 Å [CuSe₃Te tetrahedron, angles 105 to 114°]", "Zn": "3 Se (1 at 2.48 and 2 at 2.51 Å) and 1 Te at 2.63 Å [ZnSe₃Te tetrahedron, angles 107 to 113°]", "Si": "3 Se (1 at 2.31 and 2 at 2.33 Å) and 1 Te at 2.52 Å [SiSe₃Te tetrahedron, angles 105 to 113°]", "Te": "1 Si at 2.52 Å, 2 Cu at 2.54 Å and 1 Zn at 2.63 Å", "Se1": "1 Si at 2.31 Å, 2 Cu at 2.41 Å and 1 Zn at 2.48 Å", "Se2": "1 Si at 2.33 Å, 2 Cu at 2.40 and 2.41 Å and 1 Zn at 2.51 Å"}, "shortest_distances_of_other_pairs_Å": {"Cu–Cu": 3.73, "Zn–Si": 3.86, "Cu–Si": 3.89, "Cu–Zn": 3.89}, "lowest_mixture_of_other_formulas": [{"formula": "Cu7Te4", "space_group": "P-3m1", "share_of_atoms": 0.344, "formation_energy_eV_per_atom": -0.081, "structure_is_from": "OQMD"}, {"formula": "SiSe2", "space_group": "P2_1/c", "share_of_atoms": 0.34, "formation_energy_eV_per_atom": -0.526, "structure_is_by_analogy": true}, {"formula": "ZnSe", "space_group": "F-43m", "share_of_atoms": 0.234, "formation_energy_eV_per_atom": -0.851, "structure_is_from": "the Materials Project"}, {"formula": "Cu2ZnSiSe4", "space_group": "I-4", "share_of_atoms": 0.062, "formation_energy_eV_per_atom": -0.493, "structure_is_from": "the Materials Project"}, {"formula": "Cu4Si", "space_group": "P2_13", "share_of_atoms": 0.019, "formation_energy_eV_per_atom": -0.081, "structure_is_from": "our own calculations"}], "energy_above_that_mixture_meV_per_atom": 30}, "structure": {"cell": {"a": 8.013, "b": 7.932, "c": 6.888, "beta": 124.97}, "sites": [["Cu", "4b", 0, 0.2351, 0], ["Zn", "2a", 0.4957, 0, 0.4789], ["Si", "2a", 0.9779, 0, 0.4797], ["Te", "2a", 0.3614, 0, 0.7488], ["Se", "2a", 0.873, 0, 0.7303], ["Se", "4b", 0.3649, 0.264, 0.2343]], "relaxed_in": "r²SCAN", "before_relaxation": {"source": "a calculated one from the Open Quantum Materials Database", "space_group": "Cm", "cell": {"a": 8.08, "b": 7.998, "c": 6.926, "beta": 125.03}, "sites": [["Cu", "4b", 0, 0.2361, 0], ["Zn", "2a", 0.498, 0, 0.4788], ["Si", "2a", 0.9791, 0, 0.48], ["Te", "2a", 0.3624, 0, 0.7483], ["Se", "2a", 0.8757, 0, 0.7325], ["Se", "4b", 0.3646, 0.2641, 0.2331]]}}, "notes_on_the_results": {"notes": ["With a gap as narrow as this crystal's, r²SCAN can put the wrong valley lowest, as it does in Ge.", "Through its 1 Te and 3 Se, Cu shares corners with 4 Cu (Cu–Se/Te–Cu 102 to 113°), 4 Zn and 4 Si. Through its 1 Te and 3 Se, Zn shares corners with 8 Cu and 4 Si. Through its 1 Te and 3 Se, Si shares corners with 8 Cu and 4 Zn.", "The SiSe₂ in the mixture lies 9 meV per atom below a measured form, which is in space group Ibam (COD 2107125).", "No moments survive from a start with parallel spins.", "The band gap is direct, at Γ."]}, "run_times": {"relaxation_and_ground_state": ["The learned potential PET-MAD, first guess at the structure, which DFT may not use (8 atoms): 12 s on 4 vCPUs (Intel Xeon).", "r²SCAN single point, 4 runs (8 atoms): from 18 s (60 k-points, spin-polarised) to 54 s (245 k-points) on 4 vCPUs, summing to 2.0 min.", "r²SCAN relaxation (8 atoms, 5×5×5 k-mesh, 6 steps): 19 s on 4 vCPUs (AMD EPYC 9R45).", "r²SCAN single point with band energies, 2 runs (8 atoms, 128 k-points): 17 s (bands at 5 k-points) and 34 s (bands at 172 k-points) on 4 vCPUs.", "r²SCAN+SOC single point with band energies (8 atoms, 75 k-points, bands at 10 k-points): 40 s on 4 vCPUs (Intel Xeon 6975P-C).", "Together these used 16 vCPU-minutes."]}}